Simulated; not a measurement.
{"formula": "La2BiNiO6", "space_group": "P2_1/c", "property": "phonon spectrum", "method": {"name": "harmonic phonons by finite displacements in r²SCAN+U", "program": "The DFT code for the forces and phonopy 4.13 for the interpolation, with our own scripts for the force constants and sums", "known_error": "In our tests on crystals that r²SCAN makes magnetic metals, the highest optical frequency at Γ, without any longitudinal shift, was typically 4% from the measured one and at worst 19% (12 crystals), but it gave a stable ferromagnet (hcp Co) a large imaginary mode in two programs."}, "notes": ["The force constants are from frozen waves at 8 distinct wavevectors, on a superlattice that is at least 11 Å across.", "The electrons are smeared by 0.15 eV, which weakens any anomaly that comes from the Fermi surface.", "The sums over the modes are given whether or not the crystal survives to each temperature, and leave out anharmonicity, thermal expansion, the electrons' part and the spins' part.", "The k-points can move a metal's low modes far: in our tests a denser mesh raised one by half in one metal, and made a large imaginary one real in another.", "An instability that the Fermi surface causes between the calculated wavevectors could be missed, as could a weak one to a uniform strain.", "The Debye temperature is that of a Debye spectrum with the same mean frequency, and can lie far from the usual one, which rests on the sound waves.", "The dispersion's lines are in the reciprocal axes of the conventional cell, and run from Γ up to the wave that doubles the primitive cell. A point with * is interpolated, which is least sure for the lowest branches, and can make a real mode imaginary.", "Wavevectors q are in the reciprocal axes of the conventional cell.", "The vibrations are calculated without spin–orbit coupling, which can shift them with such heavy atoms.", "The remaining notes are on the crystal's structure and ground state.", "r²SCAN+U can choose the wrong magnetic order, or give one to a crystal that really has none."], "caution": "Some of these results are doubtful; see the notes after them.", "structure": {"cell": {"a": 5.712, "b": 5.952, "c": 9.93, "beta": 124.21}, "sites": [["La", "4e", 0.2681, 0.0572, 0.7509], ["Bi", "2a", 0, 0, 0], ["Ni", "2d", 0.5, 0, 0.5], ["O", "4e", 0.1491, 0.0422, 0.2607], ["O", "4e", 0.2635, 0.6916, 0.0576], ["O", "4e", 0.3724, 0.2067, 0.0591]], "relaxed_in": "r²SCAN+U (U = 2.4 eV on Ni)", "starting_structure": "a calculated one from the Alexandria database"}, "values": {"has_imaginary_modes": false, "highest_frequency_cm-1": 532, "optical_frequencies_at_gamma_cm-1": [64, 80, 82, 94, 97, 113, 116, 117, 122, 123, 123, 126, 134, 146, 148, 176, 182, 183, 187, 193, 198, 207, 215, 217, 235, 238, 239, 245, 253, 259, 260, 275, 285, 295, 299, 307, 324, 328, 329, 336, 351, 362, 363, 367, 374, 378, 383, 393, 396, 417, 418, 426, 446, 459, 467, 510, 526], "frequencies_at_zone_boundary_cm-1": {"q = (0, 0, 1/2)": [46, 46, 54, 54, 84, 84, 98, 98, 104, 104, 114, 114, 126, 126, 132, 132, 155, 155, 171, 171, 178, 178, 196, 196, 207, 207, 219, 219, 239, 239, 248, 248, 261, 261, 279, 279, 302, 302, 315, 315, 318, 318, 346, 346, 359, 359, 373, 373, 386, 386, 398, 398, 421, 421, 446, 446, 459, 459, 512, 512], "q = (1/2, 0, 0)": [46, 54, 65, 66, 79, 82, 91, 93, 97, 104, 108, 119, 132, 134, 145, 147, 157, 160, 160, 163, 178, 179, 180, 190, 198, 198, 206, 215, 223, 238, 251, 256, 258, 270, 282, 301, 303, 311, 315, 323, 325, 326, 332, 335, 338, 343, 347, 349, 352, 378, 434, 439, 445, 446, 453, 459, 471, 487, 490, 505], "q = (0, 1/2, 1/2)": [47, 47, 65, 65, 75, 75, 82, 82, 96, 96, 132, 132, 140, 140, 154, 154, 157, 157, 166, 166, 177, 177, 187, 187, 195, 195, 227, 227, 227, 227, 244, 244, 266, 266, 286, 286, 315, 315, 330, 330, 332, 332, 337, 337, 349, 349, 356, 356, 384, 384, 420, 420, 450, 450, 457, 457, 472, 472, 502, 502], "q = (1/2, 1/2, 1/2)": [54, 54, 61, 61, 82, 82, 85, 85, 96, 96, 117, 117, 122, 122, 140, 140, 145, 145, 181, 181, 183, 183, 187, 187, 189, 189, 209, 209, 254, 254, 260, 260, 272, 272, 287, 287, 306, 306, 312, 312, 326, 326, 328, 328, 347, 347, 357, 357, 389, 389, 400, 400, 412, 412, 460, 460, 476, 476, 532, 532], "q = (1/2, 0, 1/2)": [56, 56, 65, 65, 75, 75, 87, 87, 102, 102, 119, 119, 129, 129, 142, 142, 156, 156, 159, 159, 184, 184, 184, 184, 194, 194, 222, 222, 233, 233, 244, 244, 270, 270, 280, 280, 307, 307, 319, 319, 321, 321, 334, 334, 347, 347, 362, 362, 378, 378, 389, 389, 445, 445, 464, 464, 480, 480, 507, 507], "q = (0, 1/2, 0)": [57, 57, 64, 64, 82, 82, 89, 89, 110, 110, 114, 114, 119, 119, 142, 142, 159, 159, 176, 176, 180, 180, 189, 189, 196, 196, 227, 227, 232, 232, 247, 247, 270, 270, 275, 275, 302, 302, 330, 330, 335, 335, 343, 343, 358, 358, 364, 364, 381, 381, 397, 397, 442, 442, 456, 456, 469, 469, 515, 515], "q = (1/2, 1/2, 0)": [62, 62, 69, 69, 72, 72, 84, 84, 89, 89, 116, 116, 132, 132, 140, 140, 160, 160, 169, 169, 172, 172, 178, 178, 203, 203, 213, 213, 245, 245, 267, 267, 271, 271, 282, 282, 310, 310, 323, 323, 326, 326, 334, 334, 346, 346, 356, 356, 372, 372, 391, 391, 445, 445, 464, 464, 473, 473, 525, 525]}, "dispersion_cm-1": {"(ζ, 0, 0)": {"ζ = 0": [0, 0, 0, 64, 80, 82, 94, 97, 113, 116, 117, 122, 123, 123, 125, 134, 146, 148, 177, 182, 183, 187, 193, 198, 207, 215, 217, 235, 238, 239, 245, 253, 259, 260, 275, 285, 295, 299, 307, 324, 328, 329, 336, 351, 362, 363, 367, 374, 378, 383, 393, 396, 417, 418, 426, 446, 459, 467, 510, 526], "ζ = 1/4*": [45, 45, 59, 69, 76, 76, 87, 101, 104, 104, 112, 121, 124, 130, 135, 139, 139, 158, 170, 172, 173, 178, 196, 197, 204, 208, 215, 217, 229, 239, 241, 255, 263, 274, 285, 286, 294, 311, 315, 318, 325, 333, 334, 339, 342, 352, 354, 357, 374, 378, 405, 412, 437, 437, 439, 459, 465, 484, 502, 515], "ζ = 1/2": [46, 54, 65, 66, 79, 82, 91, 93, 97, 104, 108, 119, 132, 134, 145, 147, 157, 160, 160, 163, 178, 179, 180, 190, 198, 198, 206, 215, 223, 238, 251, 256, 258, 270, 282, 301, 303, 311, 315, 323, 325, 326, 332, 335, 338, 343, 347, 349, 352, 378, 434, 439, 445, 446, 453, 459, 471, 487, 490, 505]}, "(0, ζ, 0)": {"ζ = 0": [0, 0, 0, 64, 80, 82, 94, 97, 113, 116, 117, 122, 123, 123, 125, 134, 146, 148, 177, 182, 183, 187, 193, 198, 207, 215, 217, 235, 238, 239, 245, 253, 259, 260, 275, 285, 295, 299, 307, 324, 328, 329, 336, 351, 362, 363, 367, 374, 378, 383, 393, 396, 417, 418, 426, 446, 459, 467, 510, 526], "ζ = 1/4*": [35, 40, 59, 67, 77, 78, 90, 100, 107, 107, 116, 116, 119, 130, 138, 139, 146, 146, 176, 178, 184, 186, 195, 198, 198, 208, 219, 222, 234, 240, 250, 255, 264, 265, 273, 280, 299, 301, 317, 326, 333, 336, 347, 352, 355, 361, 366, 367, 375, 379, 389, 390, 428, 433, 449, 451, 461, 477, 504, 527], "ζ = 1/2": [57, 57, 64, 64, 82, 82, 89, 89, 110, 110, 114, 114, 119, 119, 142, 142, 159, 159, 176, 176, 180, 180, 189, 189, 196, 196, 227, 227, 232, 232, 247, 247, 270, 270, 275, 275, 302, 302, 330, 330, 335, 335, 343, 343, 358, 358, 364, 364, 381, 381, 397, 397, 442, 442, 456, 456, 469, 469, 515, 515]}, "(0, 0, ζ)": {"ζ = 0": [0, 0, 0, 64, 80, 82, 94, 97, 113, 116, 117, 122, 123, 123, 125, 134, 146, 148, 177, 182, 183, 187, 193, 198, 207, 215, 217, 235, 238, 239, 245, 253, 259, 260, 275, 285, 295, 299, 307, 324, 328, 329, 336, 351, 362, 363, 367, 374, 378, 383, 393, 396, 417, 418, 426, 446, 459, 467, 510, 526], "ζ = 1/4*": [24, 29, 51, 61, 72, 84, 95, 101, 106, 111, 112, 123, 125, 128, 133, 134, 140, 154, 171, 179, 182, 185, 189, 201, 207, 212, 213, 227, 241, 242, 248, 248, 259, 261, 276, 283, 296, 304, 304, 318, 325, 335, 337, 351, 356, 357, 371, 375, 382, 385, 395, 397, 418, 424, 430, 451, 457, 464, 507, 523], "ζ = 1/2": [46, 46, 54, 54, 84, 84, 98, 98, 104, 104, 114, 114, 126, 126, 132, 132, 155, 155, 171, 171, 178, 178, 196, 196, 207, 207, 219, 219, 239, 239, 248, 248, 261, 261, 279, 279, 302, 302, 315, 315, 318, 318, 346, 346, 359, 359, 373, 373, 386, 386, 398, 398, 421, 421, 446, 446, 459, 459, 512, 512]}}, "density_of_states": {"bin_width_cm-1": 40, "percent_of_modes": [1, 8, 11, 10, 12, 7, 9, 8, 13, 7, 3, 8, 3, 1]}, "mean_frequency_cm-1": 253, "mean_frequency_by_element_cm-1": {"La": 123, "Bi": 132, "Ni": 209, "O": 323}, "debye_temperature_of_the_mean_frequency_K": 485, "widest_gap_cm-1": 0, "zero_point_energy_meV_per_atom": 47.0, "vibrational_free_energy_meV_per_atom": {"50 K": 47, "100 K": 44, "200 K": 31, "298 K": 8, "600 K": -101, "1000 K": -303}, "vibrational_entropy_J_per_K_mol_atoms": {"50 K": 2.3, "100 K": 7.5, "200 K": 17.9, "298 K": 26.0, "600 K": 42.1, "1000 K": 54.5}, "isochoric_heat_capacity_J_per_K_mol_atoms": {"50 K": 4.6, "100 K": 11.0, "200 K": 18.6, "298 K": 21.6, "600 K": 24.0, "1000 K": 24.6}, "isochoric_specific_heat_at_298_K_J_per_g_K": 0.337, "mean_on_site_force_constant_N_per_m": {"La": 157, "Bi": 290, "Ni": 166, "O": 110}, "rms_displacement_along_one_axis_at_298_K_Å": {"La": 0.082, "Bi": 0.07, "Ni": 0.071, "O": 0.097}, "rms_displacement_along_one_axis_at_0_K_Å": {"La": 0.035, "Bi": 0.029, "Ni": 0.04, "O": 0.062}, "rms_displacement_by_axis_at_298_K_Å": {"La": {"a": 0.082, "b": 0.078, "c": 0.084}, "Bi": {"a": 0.07, "b": 0.07, "c": 0.073}, "Ni": {"a": 0.07, "b": 0.072, "c": 0.07}, "O": {"a": 0.095, "b": 0.095, "c": 0.098}}}, "ground_state": {"method": "r²SCAN+U", "program": "dft", "energy_above_hull_meV_per_atom": 100, "magnetic_order": "ferromagnetic"}, "notes_on_the_results": {"notes": ["The zone's boundary is listed only where a wave doubles the cell. The softest mode there has 44% of its kinetic energy on La, 38% on Bi and 13% on O, and moves the atoms mostly along a.", "The spectrum has no gap wider than 6 cm⁻¹.", "It's calculated as a metal, without LO–TO splitting, so if the real crystal has a gap, the top of each band of modes may be too low.", "The forces are those of its calculated ferromagnetic order at 0 K.", "The remaining notes are on the crystal's structure and ground state.", "The crystal comes out as a metal with its U, which suits insulators: a U favours moments, and an order of charges or orbitals that would open a gap can be missed."]}, "run_times": {"this_property": ["r²SCAN+U single point, 145 runs (spin-polarised): from 45 s (20 atoms, 192 k-points) to 10 min (40 atoms, 96 k-points) on 16 vCPUs, summing to 10 h.", "phonopy, phonon spectrum and thermal properties from given force constants (20 atoms): 2 s on 4 vCPUs (AMD EPYC).", "phonopy, phonon density of states from given force constants (20 atoms): 2 s on 4 vCPUs (AMD EPYC).", "phonopy, phonon dispersion from given force constants (20 atoms): 1 s on 4 vCPUs (AMD EPYC).", "Together these used 163 vCPU-hours."]}}